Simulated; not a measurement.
{"material": "P6₃/mcm Zr₅Si₃(10-10) on I4/mmm Pt₂Si(112)", "family": "joints between two conductors", "design": {"substrate": "Pt2Si", "film": "Zr5Si3", "fit": 1}, "method": "One abrupt interface between two stoichiometric slabs in vacuum, at 0 K, with the film strained to the substrate. Indices are on the axes of each space group's standard setting. Each crystal was relaxed beforehand in r²SCAN+rVV10 in VASP. The learned potential PET-MAD ranked its faces and endings, and with D3 chose the arrangement, and but for magnetic metals and some other magnets set the film's thinning and inner displacements and each slab's far face, which DFT holds as they are. r²SCAN+rVV10 in our DFT code (PAW, 480 eV, dipole correction) relaxed up to 6 Å on each side of the interface, and the same atoms of each slab alone, for up to three pairs of endings. The values are those of the pair with the highest work of separation less the cost of its two cuts, which is the potential's less what the bare slabs gain in DFT.", "check_against_measurements": {"summary": "The works were compared with published values for 30 pairs. The 6 pairs of solid elements, whose values rest on estimated surface energies, were 0.27 J/m² off (root mean square), but the 24 of a metal on a carbide, nitride or boride, mostly measured as liquid drops and then raised by 28% (the median by which the solid metals' calculated surface energies exceed their liquids' measured surface tensions), were 1.3 J/m² too high on average, and their differences hardly beat predicting none (1.15 against 1.26 J/m²). The work functions of 41 faces, nearly all of elements, were 0.31 eV off, and 0.11 eV too low on average. Works between other compounds, and the distance, are unchecked. About a fifth of the library was added after this comparison: most of its magnets, ordered alloys and semimetals, every crystal of over 24 atoms, and those with Pr, Nd or a noble gas.", "properties": {"work of separation": {"bar": "missed, with an error in a change of 1.18 J/m², against a bar of 0.45 and 1.44 for predicting no change", "least_change_taken_as_resolved": "1.45 J/m²"}, "contact potential": {"bar": "missed, with an error in a change of 0.41 eV, against a bar of 0.30 and 0.82 for predicting no change", "least_change_taken_as_resolved": "0.45 eV"}}}, "warnings": ["Nothing tests how far the two crystals would react in time, or whether this interface could be grown. Other faces, endings or oxygen contents can give very different values."], "caution": "Some of these results are doubtful; see the notes after them.", "substrate": {"formula": "Pt2Si", "space_group": "I4/mmm", "lattice_lengths_A": [3.938, 3.938, 5.954], "face": "(112)", "cells_in_the_ending": 1, "outer_planes_before_relaxing": "Pt₂Si, Pt₂Si at 2.0 Å", "on_the_relaxed_bare_face": "each element's outermost atom lies at a depth of 0.0 Å for Si and 0.1 Å for Pt", "bare_work_function_eV": 5.3}, "film": {"formula": "Zr5Si3", "space_group": "P6_3/mcm", "lattice_lengths_A": [7.985, 7.985, 5.552], "face": "(10-10)", "cells_in_the_ending": 1, "outer_planes_before_relaxing": "Zr₂, Zr₂ at 0.5 Å, Si₂ at 0.9 Å, Si₂ at 2.5 Å", "on_the_relaxed_bare_face": "each element's outermost atom lies at a depth of 0.0 Å for Zr and 0.5 Å for Si", "note": "The lattice lengths are the unstrained crystal's, and the bare levels the strained film's.", "bare_work_function_eV": 3.52}, "fit": "1 cell of Zr₅Si₃(10-10) on 2 of Pt₂Si(112), with [0001] along [1-10], in 45.4 Å² and 68 atoms; the film is strained by +2.1% and +0.3% in the plane and −0.6% along its normal", "values": {"work_of_separation_J_per_m2": 3.89, "shortest_distance_across_A": 2.39, "contact_potential_eV": -1.78}, "standard_errors": {}, "definitions": {"work_of_separation_J_per_m2": "The energy to part the interface into two relaxed slabs, with the film still strained.", "shortest_distance_across_A": "The shortest distance between an atom of the substrate and one of the film.", "contact_potential_eV": "The film's work function less the substrate's, on the bare faces that join."}, "search": ["the learned potential PET-MAD, with D3's dispersion, relaxed 30 placings of 3 pairs of endings, and has a work of separation of 4.16 J/m² for this one", "Pt₂Si ends, before relaxing and in one cell of its face, in Pt₂Si, Pt₂Si at 2.0 Å", "Zr₅Si₃ ends, before relaxing and in one cell of its face, in Zr₂, Zr₂ at 0.5 Å, Si₂ at 0.9 Å, Si₂ at 2.5 Å"], "other_endings": ["in the same DFT with Zr₅Si₃ ending in Zr₂Si₂, Zr₂ at 1.8 Å, Zr₂ at 2.3 Å, Si₂ at 2.7 Å, which ranks 0.33 J/m² behind: contact potential −1.57 eV and work of separation 3.58 J/m², with a bare work function of 3.73 eV for Zr₅Si₃ and Si–Si nearest across (its joined cell's furthest atom, of Si, moved 0.82 Å)", "in the same DFT with Zr₅Si₃ ending in Si₂, Zr₂ at 0.4 Å, Zr₂ at 0.9 Å, Zr₂Si₂ at 2.7 Å, which ranks 0.33 J/m² behind: contact potential −0.86 eV and work of separation 3.53 J/m², with a bare work function of 4.44 eV for Zr₅Si₃ and Si–Si nearest across (its joined cell's furthest atom, of Zr, moved 0.37 Å)"], "bonding": "shortest distance across 2.39 Å (Si–Pt, the film's atom first); contacts within 1.17 times their covalent radii and 0.7 Å of both atoms' shortest: Si–Pt 2.2 per nm² at 2.39 Å, Zr–Pt 19.8 per nm² at 2.67–3.13 Å, Zr–Si 11.0 per nm² at 2.79–3.14 Å", "structure": {"cell_A": [[0.0, 5.569, 0.0], [-8.153, 0.0, 0.0], [0.0, 0.0, 38.4]], "symbols": "Pt Pt Si Pt Pt Si Pt Pt Si Pt Pt Si Pt Pt Si Pt Pt Si Pt Pt Si Pt Pt Si Pt Pt Si Pt Pt Si Pt Pt Si Pt Pt Si Zr Zr Si Si Zr Zr Zr Zr Si Si Si Si Zr Zr Zr Zr Zr Zr Si Si Zr Zr Zr Zr Si Si Si Si Zr Zr Zr Zr", "substrate_atoms": 36, "positions_from_the_learned_potential_A": [[-3.7, 1.43, 7.38], [-3.7, 4.14, 7.38], [-1.66, 2.79, 7.27], [-1.67, 4.19, 9.34], [-1.67, 1.39, 9.34], [-3.71, 0.0, 9.27], [-3.74, 1.39, 11.33], [-3.74, 4.18, 11.33], [-1.71, 2.79, 11.32], [-1.72, 4.17, 13.36], [-1.74, 1.4, 13.35], [-3.75, 5.56, 13.34], [-3.81, 1.36, 15.32], [-3.78, 4.14, 15.33], [-1.73, 2.84, 15.5], [-2.78, 3.19, 17.9], [-1.62, 0.84, 16.89], [-3.78, 5.45, 17.42], [-7.78, 1.43, 7.38], [-7.78, 4.14, 7.38], [-5.74, 2.79, 7.27], [-5.75, 4.19, 9.34], [-5.75, 1.39, 9.34], [-7.79, 0.0, 9.27], [-7.82, 1.39, 11.33], [-7.82, 4.18, 11.33], [-5.78, 2.79, 11.32], [-5.81, 4.19, 13.32], [-5.78, 1.39, 13.3], [-7.85, 5.56, 13.36], [-7.81, 1.48, 15.21], [-7.95, 4.26, 15.45], [-5.83, 2.79, 15.3], [-5.86, 4.03, 17.35], [-5.86, 1.26, 17.28], [-7.74, 5.45, 17.7], [-6.65, 5.55, 31.13], [-3.04, 2.77, 31.13], [-3.9, 5.55, 31.11], [-5.79, 2.76, 31.12], [-1.8, 5.55, 29.48], [-7.89, 2.76, 29.48], [-4.85, 1.37, 28.86], [-4.85, 4.15, 28.86], [-2.36, 2.76, 28.56], [-7.34, 5.55, 28.56], [-3.24, 5.55, 27.0], [-6.45, 2.76, 27.0], [-0.77, 1.37, 26.64], [-0.77, 4.16, 26.64], [-3.81, 2.76, 26.07], [-5.88, 5.55, 26.07], [-2.75, 5.55, 24.34], [-6.94, 2.76, 24.34], [-8.01, 5.55, 24.34], [-1.68, 2.76, 24.34], [-5.87, 5.56, 22.62], [-3.83, 2.78, 22.62], [-0.75, 1.36, 22.06], [-0.76, 4.15, 22.06], [-6.45, 2.75, 21.6], [-3.28, 0.01, 21.74], [-7.32, 5.55, 20.23], [-2.31, 2.72, 20.23], [-4.78, 1.4, 19.75], [-4.78, 4.18, 19.85], [-7.89, 2.74, 19.03], [-1.8, 5.47, 19.4]], "relaxed_positions_A": [[-3.7, 1.43, 7.38], [-3.7, 4.14, 7.38], [-1.66, 2.79, 7.27], [-1.67, 4.19, 9.34], [-1.67, 1.39, 9.34], [-3.71, 0.0, 9.27], [-3.74, 1.39, 11.33], [-3.74, 4.18, 11.33], [-1.71, 2.79, 11.32], [-1.71, 4.19, 13.34], [-1.72, 1.4, 13.34], [-3.73, 5.53, 13.36], [-3.75, 1.34, 15.32], [-3.78, 4.11, 15.4], [-1.71, 2.86, 15.39], [-3.05, 3.33, 18.07], [-1.61, 1.19, 17.1], [-3.73, 5.54, 17.4], [-7.78, 1.43, 7.38], [-7.78, 4.14, 7.38], [-5.74, 2.79, 7.27], [-5.75, 4.19, 9.34], [-5.75, 1.39, 9.34], [-7.79, 0.0, 9.27], [-7.82, 1.39, 11.33], [-7.82, 4.18, 11.33], [-5.78, 2.79, 11.32], [-5.77, 4.15, 13.33], [-5.77, 1.35, 13.3], [-7.82, 5.54, 13.34], [-7.81, 1.36, 15.26], [-7.85, 4.14, 15.34], [-5.8, 2.68, 15.32], [-6.02, 3.67, 17.47], [-5.91, 0.91, 17.22], [-7.95, 5.26, 17.54], [-6.83, 5.79, 31.23], [-3.23, 3.0, 31.23], [-4.09, 5.78, 31.21], [-5.98, 3.0, 31.21], [-1.99, 5.78, 29.57], [-8.08, 3.0, 29.57], [-5.03, 1.61, 28.95], [-5.03, 4.39, 28.95], [-2.54, 3.0, 28.65], [-7.52, 5.79, 28.65], [-3.43, 5.79, 27.1], [-6.64, 3.0, 27.1], [-0.95, 1.61, 26.73], [-0.96, 4.39, 26.73], [-4.0, 3.0, 26.17], [-6.06, 5.78, 26.17], [-2.93, 5.79, 24.43], [-7.13, 3.0, 24.43], [-8.2, 5.79, 24.43], [-1.87, 3.0, 24.43], [-6.03, 5.81, 22.76], [-4.03, 3.03, 22.7], [-0.92, 1.59, 22.16], [-0.94, 4.38, 22.15], [-6.63, 2.99, 21.67], [-3.46, 0.29, 21.79], [-7.46, 5.82, 20.34], [-2.51, 2.89, 20.36], [-5.02, 1.7, 19.68], [-4.98, 4.49, 19.88], [-8.14, 2.9, 19.12], [-1.9, 5.63, 19.5]], "largest_force_eV_per_A": 0.063}, "notes_on_the_results": {"warnings": ["The joined cell has rearranged, moving an atom of Pt in Pt₂Si by 1.5 Å, and another search could end elsewhere."]}, "run_times": ["structure search with the learned potential PET-MAD and D3 (68 atoms): 175 s on 16 vCPUs (AMD EPYC).", "r²SCAN+rVV10 relaxation of a slab in our DFT code, 7 runs (32 to 68 atoms): 31 to 174 s each on 16 vCPUs (AMD EPYC, Intel Xeon).", "r²SCAN+rVV10 single point of a slab in our DFT code, 7 runs (32 to 68 atoms): 22 to 233 s each on 16 vCPUs (AMD EPYC, Intel Xeon)."]}